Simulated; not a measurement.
{"formula": "Na3PaZr2Se6", "space_group": "P-1", "property": "magnetic ground state among collinear orders", "method": {"name": "r²SCAN", "program": "dft", "known_error": "On compounds of Ce, Yb and the actinides in our tests, it told rightly whether a magnet has a net moment or is an antiferromagnet in 29 of 41, and gave moments to 30 of 43 that have no magnetic order. Its competing phases and elements may have used any of our builds. Put on one zero, their energies agreed within 0.13 meV per atom in nine of ten, but about one magnetic run in fifty ended in another state."}, "notes": ["The moments are spins alone, and a site's is that within a sphere whose radius is about 0.4 of its atom's shortest bond.", "The values with spin–orbit coupling rest on a further run, with no atom moved and the spins started along c. All the others leave it out.", "Few compounds of Pa have been made, so a missing competing phase is likelier than usual.", "A partly filled 5f shell has several states in r²SCAN, and a calculation can end in one that is up to 0.1 eV per atom above the lowest, with another gap and another ranking of the magnetic orders. In our tests, r²SCAN's volumes for metals with moments on uranium, plutonium or americium ran from 6% too small to 15% too large. An order of the 5f electrons can distort a crystal far more here than it really does: in our tests it strained a cubic one by 3.5%.", "The fillings of the 5f orbitals in these states weren't compared, so some of the difference between them may not be a coupling of the spins.", "DFT can miss strong correlation in the 5f bands of protactinium, so the real states at the Fermi level may be quite different.", "r²SCAN can give a metal moments that are too large, or that the real one lacks, and can choose the wrong order."], "caution": "Some of these results are doubtful; see the notes after them.", "values": {"magnetic_order": "antiferromagnetic", "kind_of_order_is_decided_in_this_method": true, "net_moment_μB_per_formula_unit": 0.0, "site_moments_μB": {"Pa": [0.98, -0.98], "Zr": [0.53, -0.53]}, "with_spin_orbit": {"sizes_of_spin_moments_μB": {"Pa": 0.86, "Zr": 0.54}}, "without_it_on_the_same_k_points": {"sizes_of_spin_moments_μB": {"Pa": 0.98, "Zr": 0.53}}, "list_of_orders": [{"order": "parallel spins", "energy_meV_per_magnetic_atom": 0}, {"order": "the ground state's order (spins opposed in half of the Zr–Zr pairs at 3.77 Å, half of the Pa–Zr pairs at 4.04 Å, half of the Pa–Pa pairs at 6.79 Å, all at 6.84 Å, half of the Zr–Zr pairs at 7.39 Å and none of the Pa–Pa pairs at 7.46 Å)", "energy_meV_per_magnetic_atom": 0.4}, {"order": "spins opposed in half of the Zr–Zr pairs at 3.77 Å, half of the Pa–Zr pairs at 4.04 Å, half of the Pa–Pa pairs at 6.79 Å, all at 6.84 Å, half of the Zr–Zr pairs at 7.39 Å and all of the Pa–Pa pairs at 7.46 Å", "energy_meV_per_magnetic_atom": 1.2}]}, "structure": {"cell": {"a": 6.8, "b": 6.8, "c": 7.485, "alpha": 72.33, "beta": 81.36, "gamma": 60.08}, "sites": [["Na", "1a", 0, 0, 0], ["Na", "2i", 0.3259, 0.3421, 0.0013], ["Pa", "1g", 0, 0.5, 0.5], ["Zr", "2i", 0.3464, 0.8446, 0.5002], ["Se", "2i", 0.0025, 0.7686, 0.7272], ["Se", "2i", 0.3408, 0.0793, 0.7408], ["Se", "2i", 0.3439, 0.5792, 0.2722]], "relaxed_in": "r²SCAN", "starting_structure": "a calculated one from the Alexandria database"}, "ground_state": {"method": "r²SCAN", "program": "dft", "energy_above_hull_meV_per_atom": 44}, "notes_on_the_results": {"notes": ["By their coarse meshes of k-points, the list's energies can be several meV off.", "The crystal's relaxation began in space group C2/m with 12 atoms in the primitive cell, and didn't keep that symmetry.", "The moments on protactinium are the spins alone, without the orbital moment, which opposes the spin and is usually as large or larger. The real moments on protactinium, and their order, may be quite different, and in many such metals they vanish.", "Spins are parallel out to 3.86 Å, and opposed in all of the Pa–Zr pairs at 4.07 Å and in all of the Zr–Zr pairs at 4.07 Å. The spins form (110) layers 1.8 to 2.2 Å apart, three up and three down.", "This is the lowest state found from 17 collinear starts. The list's distances and energies, per Pa or Zr atom, are from rougher runs with fewer k-points, on the structure relaxed from parallel spins. With the two compared states relaxed and with the full k-points, this state lies 23 meV per Pa or Zr atom below parallel spins. The list leaves out further states, from +2.0 up.", "This order ends lower than in the list, after a relaxation that shifts atoms by up to 0.16 Å."]}}